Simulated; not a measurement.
{"formula": "Y5Ru2O12", "space_group": "C2/m", "property": "pair of antisites", "of": {"defect": "Ru and Y on each other's sites", "charge": 0}, "method": {"name": "r²SCAN supercell, relaxed in a fixed cell", "program": "dft", "known_error": "It wasn't checked against measurement; in our tests larger cells changed it by up to 0.52 eV, and may change it by more where the two atoms aren't neighbours or leave their sites."}, "notes": ["Two nearby atoms of unlike elements, from among Ru and Y, were exchanged in an antiferromagnetic supercell of 114 atoms that repeats every 11.3 Å, and all atoms were relaxed in the fixed cell.", "Only the neutral defect was calculated, though in a crystal with a gap a charged one may cost less.", "An element's sites are numbered in the order in which the structure lists them.", "The remaining notes are on the crystal's structure and ground state.", "r²SCAN can choose the wrong magnetic order, or give one to a crystal that really has none."], "caution": "Some of these results are doubtful; see the notes after them.", "structure": {"cell": {"a": 12.305, "b": 5.788, "c": 7.322, "beta": 107.5}, "sites": [["Y", "2a", 0, 0, 0], ["Y", "4i", 0.303, 0, 0.1401], ["Y", "4i", 0.3103, 0, 0.6714], ["Ru", "4h", 0, 0.2357, 0.5], ["O", "4i", -0.0001, 0, 0.3069], ["O", "4i", 0.4994, 0, 0.3182], ["O", "8j", 0.1534, 0.2509, 0.0746], ["O", "8j", 0.1637, 0.2581, 0.5825]], "relaxed_in": "r²SCAN", "starting_structure": "a calculated one from the Open Quantum Materials Database"}, "values": {"energy_to_exchange_two_nearby_atoms_eV": 3.02}, "ground_state": {"method": "r²SCAN", "program": "dft", "energy_above_hull_meV_per_atom": 0, "magnetic_order": "antiferromagnetic"}, "notes_on_the_results": {"notes": ["Those differ slightly, which adds to the error of any difference between the runs, and can by itself fail a check.", "The cheapest pair is Ru–Y1 (3.91 Å), whose exchange takes 3.02 eV.", "The mean distance to the atoms that were nearest to each site goes from 1.97 to 2.21 Å with Y on Ru's site (6 O) and from 2.29 to 2.02 Å with Ru on Y1's site (6 O, which end at 1.91 to 2.09 Å). The distances that shorten by 0.4 Å or more, to under 3.6 Å, are 2 O–O from 3.23 to 2.78 Å and 2 O–O from 3.60 to 3.05 Å.", "The exchanged atoms' moments: Ru +1.5 μB, against −1.3 on its own site. Each is counted in a sphere whose size follows the atom's shortest bond, so part of a change can come from that. It has a net moment of 6.00 μB. The crystal's gap in r²SCAN is 1.26 eV, and the swap leaves 1.0 electrons in it, about 0.3 eV above the valence band. Its empty levels lie down to about 0.2 eV under the conduction band, and further filled levels lie up to about 0.2 eV above the valence band.", "A learned potential (PET-OMat) gave DFT its first guesses, and found no other low minimum by pushing the atoms around this pair, leaving aside any in which it goes back. Also relaxed: Ru–Y2 (3.36 Å), 1.05 eV higher; Ru–Y3 (3.34 Å), 1.17 eV higher.", "The remaining notes are on the crystal's structure and ground state.", "Without a U, the gap in r²SCAN of a compound with moments on an open d shell can be several times too narrow.", "The ground state leaves out spin–orbit coupling, which is strong on Ru, and can change or remove the moments, and with them the order and any gap."]}, "run_times": {"this_property": ["The learned potential PET-OMat, relaxations of a supercell with an antisite pair (114 atoms, 3 defect positions): 86 s on 16 vCPUs (AMD EPYC).", "r²SCAN relaxation in a fixed cell, 5 runs (114 atoms, 4 k-points, spin-polarised): from 77 s (5 steps) to 2.2 min (9 steps) on 16 vCPUs (AMD EPYC), summing to 8.5 min.", "r²SCAN single point, 6 runs (spin-polarised): from 11 s (38 atoms, 12 k-points) to 1.8 min (114 atoms, 12 k-points) on 16 vCPUs (AMD EPYC), summing to 5.6 min.", "r²SCAN single point (114 atoms, 4 k-points, spin-polarised): 4.4 min on 16 vCPUs (AMD EPYC).", "Together these used 5.3 vCPU-hours.", "Its runs, timed or not, include those on the perfect crystal."]}}